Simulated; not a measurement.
{"formula": "SrCoNpO5", "space_group": "C2/c", "property": "orbital make-up of the electronic states", "method": {"name": "r²SCAN+U (U = 2.3 eV on Co and 1 eV on Np), with Löwdin's projections of the states", "program": "dft", "known_error": "We haven't tested it with a U on an f shell, and without a U another choice of orbitals often changes a share by 10 to 60% of itself, and typically moves a centre by 0.1 eV, or by 0.3 for an early metal's d and 0.7 for a metal's p."}, "notes": ["The DFT code projects the states on free atoms' orbitals, made orthogonal by Löwdin's method, and our own script averages over energy, so counts and shares are approximate.", "A shell's centre is the mean energy of the middle 80% of its filled states, over all its element's atoms, and its marks are the means around their 10% and 90% points. Its count includes its share of the bonds, so a formally empty shell has one too.", "What a shell has below the lowest energy that is counted, as in the 2s bands of N, O and F, is left out, so its count can be short.", "Energies are from the valence-band top, and states are counted down to −12 eV. A shell may have gaps between its marks, so its centre is a mean and needn't be a level. Weight in a distant band can pull a mark far out, and the centre too.", "The U lowers the filled states of the shell that it acts on and raises the empty ones, so these figures depend on its size.", "In reality the 5f states of Np are much changed by spin–orbit coupling and by correlation, which are left out, so their figures are only a rough guide.", "The shares of the highest filled and the lowest empty state are means over any states that are degenerate with them. Those within 0.3 eV can differ, since a flatter band nearby can outweigh that state.", "The rest of the states lies in shells that aren't named, such as most elements' outer s, or in no orbital, as between the atoms. Most metals' empty p shells aren't projected on, so their neighbours' counts and shares take in part of that weight.", "The empty d shell of Sr is projected on for the shares, and not for the counts.", "The d shells of Sr and Np are wide enough to take in part of the neighbours' states, so their weight in the filled states can be too high.", "The remaining notes are on the crystal's structure and ground state.", "The ground state's moments on neptunium are the spins alone, without the orbital moments that spin–orbit coupling brings. The real moments on neptunium, and their order, may be quite different, or they may vanish.", "In our tests on oxides, the gap in r²SCAN with a U missed measured ones by 0.5 eV on average, and was about as often too wide as too narrow.", "With spin–orbit coupling a gap in r²SCAN+U is usually too narrow, so it needn't be nearer the real one than the gap without.", "r²SCAN+U can choose the wrong magnetic order, or give one to a crystal that really has none."], "caution": "The crystal's structure or ground state is in some doubt; see the notes after the results.", "structure": {"cell": {"a": 7.027, "b": 9.615, "c": 7.93, "beta": 114.38}, "sites": [["Sr", "4e", 0, 0.3304, 0.25], ["Co", "4e", 0, 0.6874, 0.25], ["Np", "4a", 0, 0, 0], ["O", "4e", 0, 0.0749, 0.25], ["O", "8f", 0.0975, 0.1991, 0.5981], ["O", "8f", 0.1967, 0.449, 0.9131]], "relaxed_in": "r²SCAN+U (U = 2.3 eV on Co and 1 eV on Np)", "starting_structure": "a calculated one from the Alexandria database"}, "values": {"filled_shells": {"Co 3d": {"electrons_per_atom": 7.1, "centre_eV": -2.78, "lower_mark_eV": -5.2, "upper_mark_eV": -0.4}, "Np 6d": {"electrons_per_atom": 1.7, "centre_eV": -4.03, "lower_mark_eV": -5.1, "upper_mark_eV": -2.4}, "Np 5f": {"electrons_per_atom": 3.5, "centre_eV": -2.04, "lower_mark_eV": -3.8, "upper_mark_eV": -0.9}, "O 2p": {"electrons_per_atom": 4.8, "centre_eV": -2.92, "lower_mark_eV": -4.7, "upper_mark_eV": -1.2}}, "shares_within_0.3_eV_of_the_valence_band_top_percent": {"Co 3d": 61, "O 2p": 31, "Np 5f": 4, "Np 6d": 1, "Sr 4d": 1, "the rest": 2}, "shares_within_0.3_eV_of_the_conduction_band_bottom_percent": {"Np 5f": 85, "O 2p": 10, "Sr 4d": 1, "the rest": 4}, "shares_of_the_highest_filled_state_percent": {"Co 3d": 52, "O 2p": 38, "Np 5f": 6, "the rest": 4}, "shares_of_the_lowest_empty_state_percent": {"Np 5f": 88, "O 2p": 6, "the rest": 6}, "other_spins_edge_below_the_valence_band_top_eV": 0.34, "other_spins_edge_above_the_conduction_band_bottom_eV": 0.44, "top_and_bottom_have_opposite_spins": true}, "ground_state": {"method": "r²SCAN+U", "program": "dft", "energy_above_hull_meV_per_atom": 71, "magnetic_order": "ferromagnetic"}, "notes_on_the_results": {"notes": ["The remaining notes are on the crystal's structure and ground state.", "The gap depends on the magnetic order: on the k-points of the final runs in r²SCAN+U, an order with opposed spins at +1.1 meV per Co or Np atom has a gap about 0.4 eV wider than the given order's.", "The electrons with a U may settle in several states, and this is the lowest that a search found in this cell."]}, "run_times": {"this_property": ["r²SCAN+U single point with density of states, 2 runs (16 atoms, 100 k-points, 968-point k-mesh for the density of states, spin-polarised): 2.0 to 2.3 min each on 16 vCPUs (Intel Xeon).", "Of these, the runs added for the analysis of the shells (methods run: r²SCAN+U) used 37 vCPU-minutes.", "Of these, the runs added for the analysis of the band edges (methods run: r²SCAN+U) used 31 vCPU-minutes.", "A calculation may also rest on runs that weren't added for it."]}}